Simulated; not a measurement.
{"formula": "TaNbIrPd", "space_group": "Pmmm", "property": "Bader charges", "method": {"name": "r²SCAN, with Bader's analysis of the density", "program": "our DFT code", "known_error": "In our tests on over 100 crystals, our DFT code's and VASP's mean charges of an element differed by 0.01 e in the median, and by about 0.3 e at most, in perchlorates, where our DFT code's match a calculation with all the electrons."}, "notes": ["A Bader charge is not an oxidation state: in a salt it's usually smaller, and in an alloy it also counts how the atoms share the space.", "Our own script averages the atoms' charges, and gives any maximum of the density on a bond between two like atoms of a non-metal or metalloid to those atoms.", "Electrons between the atoms, as in an electride, count as an atom's unless the density has a maximum there.", "The values leave out spin–orbit coupling."], "structure": {"cell": {"a": 3.99, "b": 3.976, "c": 4.009}, "sites": [["Ta", "1a", 0, 0, 0], ["Nb", "1d", 0.5, 0, 0.5], ["Ir", "1f", 0.5, 0.5, 0], ["Pd", "1g", 0, 0.5, 0.5]], "relaxed_in": "r²SCAN", "starting_structure": "a calculated one from the Alexandria database"}, "values": {"mean_charges_e": {"Ta": 1.13, "Nb": 1.06, "Ir": -1.35, "Pd": -0.84}, "mean_basin_volumes_Å3": {"Ta": 13.8, "Nb": 13.3, "Ir": 19.9, "Pd": 16.6}}, "ground_state": {"method": "r²SCAN", "program": "our DFT code", "energy_above_hull_meV_per_atom": 84, "magnetic_order": "none"}, "run_times": {"this_property": ["Our DFT code, r²SCAN single point with Bader charges (4 atoms, 3,168 k-points): 35 s on 4 vCPUs (AMD EPYC)."]}}